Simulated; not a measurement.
{"material": "Al0.75Sc0.25N with Ca on 2.08% of the cation sites and Zr on 2.08% of the cation sites, stress-free", "series": ["Al0.75Sc0.25N with 1 X on cation sites and 1 Zr on cation sites, in a cell of 48 formula units, stress-free: the element X changes", "Al0.75Sc0.25N with 1 Ca on cation sites and 1 X on cation sites, in a cell of 48 formula units, stress-free: the element X changes", "Al0.75Sc0.25N with n Ca on cation sites and n Zr on cation sites, in a cell of 48 formula units, stress-free: the number n changes"], "method": "Plane-wave PAW DFT in our DFT code, with static nuclei, in a neutral periodic cell of 48 formula units, Al34Sc12ZrCaN48. Structures were searched with the learned potential PET-MAD, which also proposed the steps, and relaxed on r²SCAN+rVV10's forces at the k-point (¼, ¼, ¼). Values in r²SCAN, PBEsol and LDA are each relaxed again in that functional, on its own lattice, and HSE06's are single points on the r²SCAN+rVV10 structures. Energies, gaps and charges are taken on four k-points that include Γ, after a search for lower electronic states, which also tries spin in the main method, and in the others if the gap is narrow. A gap is between the last filled and the first empty level there, a defect's included. The smooth cutoff is centred at 570 eV, or 510 eV in HSE06. The cell's size and c/a are free, and it keeps its hexagonal shape. The cations are in one fixed quasi-random arrangement. Coordinations are Hoppe's effective ones, with their weighted bond lengths. The dopants' and vacancies' sites aren't searched again in the reversed state, so it can differ in energy. Uniform reversal is a climbing elastic band on which the columns of atoms along c are held in step. The atoms are otherwise free. A barrier is its top over the starting state. That top wasn't tested for a second unstable direction, so a lower way may lie beside it. The polarisation is half the charge that a reversal moves along c, by Berry phases. Those phases, and the images' and the reversed state's energies, are at (¼, ¼, ¼). The steepest slope is the field along c at which the band's own path would run downhill throughout. Nothing is relaxed in a field, so it only estimates the intrinsic coercive field. Real films switch by nuclei and moving walls, at lower fields. The free path holds no atoms, and its barrier depends on the cell's size. It was searched with PET-MAD, on which its way between the saddles rests. The other methods have only the saddle that is highest in the main one.", "known_errors": ["The checks against measurements give mean differences, for r²SCAN+rVV10 unless another method is named. Our marks were set beforehand. A value's is in brackets, and changes between compositions or stresses have to be within 50% of their size, with 80% going the right way.", "The polarisation, against the remanent one of AlScN, AlBN, AlYN, AlGdN, GaScN and ZnMgO films: 7% off on 15 values (mark 10%); the changes are 37% off; 6 of 6 go the right way. This met our marks.", "The steepest slope of a uniform reversal's energy against its polarisation, in stress-free cells, against alloy films' coercive fields: 4.0 times as large on 9 values (mark 50%). This missed our marks. In clamped AlScN it's 6 times. Films switch by nuclei and moving walls.", "That slope's relative changes, against those of coercive fields: the changes are 39% off; 12 of 14 go the right way. This met our marks.", "Barriers have no measured values. Other dopants weren't checked, nor the effects of vacancies.", "VASP's r²SCAN+rVV10 differs by 1% on 6 barriers (of 228 meV per formula unit on average).", "In undoped crystals, on 24 barriers (of 409 meV per formula unit on average), the differences from the RPA are 3% for r²SCAN+rVV10, 4% for r²SCAN, 8% for PBEsol, 4% for LDA and 2% for HSE06.", "The free path is searched twice, the second time harder, and the lower sound one is kept. ", "Our DFT code warns that the Berry phases' mesh is coarse, but 2×2×4 k-points changed 7 polarisations by 0.2% at most.", "Another quasi-random arrangement of the dopants changed 12 uniform barriers by 4% on average, and 19 meV per formula unit at most."], "starting_state": {"r²SCAN+rVV10": {"a_A": 3.244, "c_A": 5.022, "c_over_a": 1.548, "mean_u": 0.3918, "least_and_most_buckling_of_a_column_A": [0.33, 0.64], "volume_per_cation_site_A3": 22.88, "by_element": {"Al": {"coordination": 4.0, "bond_A": 1.904, "bader_charge_e": 2.49}, "Sc": {"coordination": 4.0, "bond_A": 2.077, "bader_charge_e": 1.88}, "Ca": {"coordination": 4.0, "bond_A": 2.236, "bader_charge_e": 1.42}, "Zr": {"coordination": 4.0, "bond_A": 2.075, "bader_charge_e": 2.32}, "N": {"coordination": 3.8, "bond_A": 1.937, "bader_charge_e": -2.31}}}, "gap_eV": {"r²SCAN+rVV10": 3.75, "HSE06": 4.67}}, "uniform_reversal": {"by the layered hexagonal structure": {"motion": "Each buckled layer flattens, and buckles the other way.", "barrier_meV_per_formula_unit": {"r²SCAN+rVV10": 117.6, "r²SCAN": 127.1, "PBEsol": 83.3, "LDA": 77.7, "HSE06": 114.7}, "polarisation_uC_per_cm2": {"r²SCAN+rVV10": 114.3, "r²SCAN": 114.6, "PBEsol": 112.8, "LDA": 113.6}, "steepest_slope_as_a_field_there_and_back_MV_per_cm": {"r²SCAN+rVV10": [17.0, 15.8], "r²SCAN": [18.1, 17.0], "PBEsol": [12.9, 12.0], "LDA": [12.5, 11.5]}, "reversed_state's_energy_meV_per_formula_unit": {"r²SCAN+rVV10": 10.2, "r²SCAN": 9.9, "PBEsol": 8.9, "LDA": 9.4}, "r²SCAN+rVV10": {"anions'_mean_travel_against_the_cations_A": 1.088, "effective_charge_of_an_anion_over_that_travel_e": -3.0, "images": {"charge_switched_uC_per_cm2": [0.0, 7.4, 17.8, 33.0, 54.8, 84.4, 118.9, 146.1, 175.0, 196.4, 211.3, 221.2, 228.6], "energy_meV_per_formula_unit": [0.0, 8.4, 31.9, 67.3, 101.6, 115.4, 113.4, 117.0, 103.5, 71.4, 38.7, 18.0, 10.2], "largest_force_left_eV_per_A": 0.04}}, "top": {"r²SCAN+rVV10": {"a_A": 3.396, "c_A": 4.371, "c_over_a": 1.287, "mean_u": 0.5278, "least_and_most_buckling_of_a_column_A": [-0.14, -0.08], "volume_per_cation_site_A3": 21.83, "by_element": {"Al": {"coordination": 4.2, "bond_A": 1.951, "bader_charge_e": 2.51}, "Sc": {"coordination": 4.7, "bond_A": 2.104, "bader_charge_e": 1.88}, "Ca": {"coordination": 4.8, "bond_A": 2.223, "bader_charge_e": 1.39}, "Zr": {"coordination": 4.8, "bond_A": 2.096, "bader_charge_e": 2.34}, "N": {"coordination": 4.2, "bond_A": 1.987, "bader_charge_e": -2.32}}}, "gap_eV": {"r²SCAN+rVV10": 2.29, "HSE06": 3.12}}}}, "lowest_free_path_found": {"search": "PET-MAD relaxed 10 paths, towards 1 reversed state. The one that was kept, by its r²SCAN+rVV10 top, began as the route by the layered hexagonal structure, taken by single columns. It has 20 high summits in PET-MAD, of which r²SCAN+rVV10 refined 2.", "barrier_meV_per_formula_unit": {"r²SCAN+rVV10": 73.7, "r²SCAN": 71.6, "PBEsol": 68.5, "LDA": 70.4, "HSE06": 70.0}, "r²SCAN+rVV10": {"barrier_eV_per_cell": 3.54, "barrier_over_the_lowest_uniform_one": 0.63, "columns_at_the_top": {"under a fifth of the way": 9, "on their way": 1, "over four fifths of the way": 14}}, "top": {"r²SCAN+rVV10": {"a_A": 3.272, "c_A": 4.986, "c_over_a": 1.524, "mean_u": 0.5212, "least_and_most_buckling_of_a_column_A": [-0.62, 0.61], "volume_per_cation_site_A3": 23.11, "by_element": {"Al": {"coordination": 3.9, "bond_A": 1.899, "bader_charge_e": 2.49}, "Sc": {"coordination": 3.9, "bond_A": 2.077, "bader_charge_e": 1.89}, "Ca": {"coordination": 4.2, "bond_A": 2.252, "bader_charge_e": 1.42}, "Zr": {"coordination": 4.1, "bond_A": 2.082, "bader_charge_e": 2.34}, "N": {"coordination": 3.7, "bond_A": 1.933, "bader_charge_e": -2.32}}}, "gap_eV": {"r²SCAN+rVV10": 3.16, "HSE06": 4.01}}}, "changes": {"from": "AlN with Sc on 25% of the cation sites, stress-free", "the barrier to uniform reversal by the layered hexagonal structure, in meV per formula unit": {"r²SCAN+rVV10": 0.2, "r²SCAN": 0.3, "PBEsol": -2.1, "LDA": -2.1, "HSE06": -0.6, "methods_agree_on_the_sign": "too close to tell"}, "the barrier on the lowest free path found, in meV per formula unit": {"r²SCAN+rVV10": -1.5, "r²SCAN": -1.6, "PBEsol": -2.9, "LDA": -3.0, "HSE06": -2.3, "methods_agree_on_the_sign": "too close to tell"}, "the polarisation that reverses by the layered hexagonal structure, in μC/cm²": {"r²SCAN+rVV10": -2.6, "r²SCAN": -2.7, "PBEsol": -2.8, "LDA": -3.0, "methods_agree_on_the_sign": "yes"}}, "r²SCAN+rVV10_structure_at_the_top_by_the_layered_hexagonal_structure": {"cell_A": [[10.189, 0.0, 0.0], [0.0, 11.765, 0.0], [0.0, 0.0, 8.743]], "fractional_positions": {"Al": "0.9970 0.0032 0.9645; 0.1572 0.2504 0.9666; 0.0011 0.1622 0.2179; 0.1678 0.4060 0.2082; 0.9965 0.0014 0.4665; 0.1587 0.2504 0.4638; 0.9980 0.1624 0.7132; 0.1590 0.4137 0.7215; 0.0010 0.4981 0.9751; 0.1630 0.9253 0.2190; 0.0015 0.4972 0.4541; 0.1630 0.7552 0.4628; 0.9974 0.6681 0.7129; 0.1596 0.9195 0.7114; 0.3301 0.1718 0.2145; 0.4982 0.4143 0.2132; 0.5055 0.2500 0.4609; 0.3310 0.4965 0.9633; 0.5050 0.7476 0.9573; 0.5019 0.9200 0.2192; 0.5037 0.7534 0.4731; 0.5054 0.9173 0.7122; 0.8373 0.2425 0.9677; 0.6696 0.1616 0.2240; 0.6711 0.9977 0.4634; 0.8346 0.2407 0.4632; 0.6704 0.1588 0.7082; 0.6665 0.5075 0.9774; 0.8335 0.7509 0.9568; 0.8368 0.9230 0.2211; 0.6667 0.5013 0.4533; 0.8340 0.7555 0.4740; 0.6720 0.6738 0.7101; 0.8367 0.9193 0.7107", "Sc": "0.1588 0.7544 0.9686; 0.3312 0.9994 0.9688; 0.5077 0.2510 0.9758; 0.3338 0.0010 0.4665; 0.3295 0.1734 0.7182; 0.5063 0.4183 0.7199; 0.3373 0.6682 0.2181; 0.3272 0.4918 0.4673; 0.3313 0.6700 0.7164; 0.6731 0.9944 0.9703; 0.8323 0.4052 0.2164; 0.6662 0.6766 0.2221", "Ca": "0.9959 0.6682 0.2205", "Zr": "0.8363 0.4153 0.7186", "N": "0.9992 0.0032 0.2326; 0.1628 0.2454 0.2288; 0.9999 0.1642 0.4798; 0.1502 0.4083 0.4853; 0.9990 0.0024 0.7289; 0.1475 0.2536 0.7329; 0.9979 0.1657 0.9817; 0.1639 0.4146 0.9758; 0.0102 0.4808 0.2265; 0.1776 0.7693 0.2345; 0.0000 0.6622 0.4915; 0.1535 0.9173 0.4800; 0.0066 0.5040 0.7342; 0.1545 0.7593 0.7247; 0.9846 0.6590 0.9624; 0.1534 0.9268 0.9823; 0.3349 0.0068 0.2282; 0.5031 0.2479 0.2327; 0.3317 0.1829 0.4751; 0.5141 0.4121 0.4757; 0.3330 0.9920 0.7258; 0.5166 0.2434 0.7279; 0.3220 0.1775 0.9835; 0.5024 0.4279 0.9828; 0.3301 0.4826 0.2252; 0.4991 0.7646 0.2395; 0.3330 0.6738 0.4794; 0.5125 0.9152 0.4812; 0.3216 0.4904 0.7328; 0.5126 0.7565 0.7234; 0.3436 0.6612 0.9752; 0.5007 0.9045 0.9820; 0.6676 0.0004 0.2348; 0.8356 0.2323 0.2366; 0.6677 0.1631 0.4749; 0.8311 0.4139 0.4756; 0.6697 0.9984 0.7241; 0.8328 0.2351 0.7263; 0.6813 0.1673 0.9884; 0.8331 0.4098 0.9770; 0.6568 0.4968 0.2242; 0.8235 0.7715 0.2448; 0.6673 0.6638 0.4843; 0.8354 0.9224 0.4839; 0.6738 0.5156 0.7381; 0.8335 0.7559 0.7173; 0.6700 0.6715 0.9736; 0.8479 0.9099 0.9786"}}, "run_times": ["one route's r²SCAN+rVV10 relaxations and elastic bands in our DFT code, with starts and steps from PET-MAD (96 atoms): 1,406 s on 8 vCPUs (Intel Xeon).", "a search for paths with PET-MAD, and its r²SCAN+rVV10 saddles in our DFT code, 2 runs (96 atoms): 2,103 to 5,271 s each on 16 vCPUs (AMD EPYC).", "r²SCAN+rVV10 single points in our DFT code, with a search for lower electronic states and Bader charges (96 atoms): 796 s on 8 vCPUs (Intel Xeon).", "the phases, bands and saddle relaxed again in r²SCAN, in our DFT code, with steps from PET-MAD (96 atoms): 649 s on 8 vCPUs (Intel Xeon).", "r²SCAN single points in our DFT code, with a search for lower electronic states (96 atoms): 777 s on 8 vCPUs (Intel Xeon).", "the phases, bands and saddle relaxed again in PBEsol, in our DFT code, with steps from PET-MAD (96 atoms): 314 s on 8 vCPUs (AMD EPYC).", "PBEsol single points in our DFT code, with a search for lower electronic states (96 atoms): 223 s on 8 vCPUs (Intel Xeon).", "the phases, bands and saddle relaxed again in LDA, in our DFT code, with steps from PET-MAD (96 atoms): 466 s on 8 vCPUs (Intel Xeon).", "LDA single points in our DFT code, with a search for lower electronic states (96 atoms): 53 s on 8 vCPUs (AMD EPYC).", "HSE06 single points in our DFT code, with a search for lower electronic states (96 atoms): 38 s on one H100.", "r²SCAN+rVV10 single points in our DFT code, with a search for lower electronic states and Berry phases (96 atoms): 582 s on 8 vCPUs (Intel Xeon).", "r²SCAN single points in our DFT code, with a search for lower electronic states and Berry phases (96 atoms): 1,720 s on 8 vCPUs (Intel Xeon).", "PBEsol single points in our DFT code, with a search for lower electronic states and Berry phases (96 atoms): 370 s on 8 vCPUs (Intel Xeon).", "LDA single points in our DFT code, with a search for lower electronic states and Berry phases (96 atoms): 130 s on 8 vCPUs (AMD EPYC)."]}